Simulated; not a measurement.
{"step": "cyclo[CH2CH2CH2CH2CH2]* → cyclo[CH2CH2CH2CH2CH]* + H*", "face": "CoSi(100)", "about": "Part of a network of reactions for the thermal atomic layer deposition of CoSi on itself. The slab was cut from the crystal at rev-vdW-DF2's lattice (a = 4.419 Å), and is 7.5 Å thick, with its lowest 50% of atoms held and Co and Si outermost. In rev-vdW-DF2 it had the lowest surface energy, by only 1 to 3%, of 29 endings of 6 low-index faces that aren't polar, each in its smallest cell, at chemical potentials midway between those of the film's equilibria with its two neighbouring solids. In rev-vdW-DF2's tests of this slab with Cl, CO and an adatom, a finer k-mesh than the energies' moved an energy of adsorption by up to 0.008 eV (0.5%), a wider cell (where the site was the same) by 0.005 eV (0.3%), and more held layers by 0.01 eV (0.7%), where the percentages are of those energies' mean size. The clean slab has no moment in rev-vdW-DF2, but r²SCAN+rVV10 has a magnetic state that is 20 meV an atom lower, which isn't used.", "method": "Plane-wave PAW DFT in our DFT code. rev-vdW-DF2 made the structures and vibrations, from starts that learned potentials proposed, and r²SCAN+rVV10, optB88-vdW and RPBE are single points on those structures. optB88-vdW is close kin to rev-vdW-DF2, so their agreement shows little, and RPBE has no dispersion, so it binds large fragments too weakly. A star marks what is adsorbed. Each fragment is alone in its cell on a clean face, where a film that grows is crowded and rough. Energies are electronic, with no zero-point energy unless they say so. The slab is Co48Si48, with its lowest 48 atoms held, in a cell of 1.17 nm² by 27.5 Å, with a dipole correction. Its k-mesh is 2×2 shifted for structures and 3×3 for energies, which are extrapolated from a Gaussian smearing of 0.2 eV. Each energy had a search for lower electronic states. rev-vdW-DF2's also tested for a magnet, and the other methods have spin only where it found one. Wavenumbers are with the slab held still, so by the reduced mass the stretch of a bond to one of its atoms is too low, by up to about half where that atom is much the lighter. Reactants and products are each at their lowest found, and apart, from runs that aren't among those timed here. Free molecules and solids were relaxed in rev-vdW-DF2 too, in cells and meshes of their own, and each method has one cutoff for them and the slab. Atoms count as bonded within 1.22 times the sum of their covalent radii plus 0.1 Å, and hollows of different stacking aren't told apart.", "search": "The learned potential PET-MAD began 18 scans and 40 guesses with the bonds half made, and refined the lowest, which it also tried at 24 other places. Another learned potential climbed from 32 copies of the lowest tops. DFT tried 3 of the lowest paths, and a lower one may exist. Moves between sites and conformers are taken to be faster than the step. One calculator jumped between all these structures, which is the likely cause of any warning on its trajectory's energy.", "known_errors": ["Against 15 barriers of small molecules on Ru, Rh, Ir and NiAl, derived from measurements (three are those of functionals that match molecular beams, one of them RPBE), the mean absolute error was 0.41 eV (46% of the mean size) in rev-vdW-DF2, 0.50 (55%) in r²SCAN+rVV10, 0.35 (39%) in optB88-vdW and 0.16 (18%) in RPBE. On average rev-vdW-DF2 put the 7 from the gas 0.56 eV (77%) too low, the 5 splittings on the surface 0.29 eV (31%) too low and the 3 recombinations 0.28 eV (22%) too high. In rev-vdW-DF2, 29 differences between them of over 0.2 eV (0.87 on average) were 58% off, and 86% had the right sign. So rev-vdW-DF2 missed our pass mark (0.2 eV and 25%, with differences under 50% off and 85% right in sign). RPBE met it. Trends between faces are barely tested. No measured case had a halogen, a precursor or a large ligand, or was on Mo or a silicide.", "A random 162 steps were searched again on PET-MAD alone, about three times as hard and from another seed. In rev-vdW-DF2 its top was over 0.1 eV lower (about 14% of a typical barrier) in 24, and that much higher in 11. Only 10 of the lower ones were converged saddles that lead to the products, and those were at most 0.5 eV lower.", "As a test of the program alone, VASP made r²SCAN+rVV10 single points on the same structures for 1099 steps of smaller fragments without spin. Its barriers differed from our DFT code's by a mean 0.004 eV (0.6% of their mean size), and by at most 0.03."], "outcome": "The top is a saddle that was converged on DFT's forces, with a negative curvature along its mode. DFT relaxations from its two sides gave the structures before and after it. Those could stop at 0.05 eV/Å, so either may be a shelf and no true minimum.", "top_above_the_reactants_eV": {"rev-vdW-DF2": 0.7, "r²SCAN+rVV10": 0.68, "optB88-vdW": 0.77, "RPBE": 0.85, "range": "0.17 eV, 23% of their mean size (0.09 eV without RPBE)"}, "top_above_the_free_molecule_eV": {"rev-vdW-DF2": 0.07, "r²SCAN+rVV10": -0.02, "optB88-vdW": 0.07, "RPBE": 1.06, "range": "1.08 eV, 354% of their mean size (0.09 eV without RPBE)", "signs": "too near zero to tell"}, "reaction_energy_eV": {"rev-vdW-DF2": 0.13, "r²SCAN+rVV10": 0.03, "optB88-vdW": 0.18, "RPBE": 0.45, "range": "0.42 eV, 213% of their mean size (0.15 eV without RPBE)", "signs": "too near zero to tell"}, "rates": {"about": "By transition-state theory, at kT/h over the highest in free energy of the top and the two sides, with no tunnelling, diffusion or count of equivalent paths. Where two fragments meet, a constant is per site, and is to be multiplied by both coverages. The adsorbate's atoms vibrate harmonically on a rigid slab, with imaginary modes and those under 50 cm⁻¹ raised to that, which understates the entropy of what is loosely bound.", "°C": [200, 300, 400], "forward": {"rev-vdW-DF2_zero_point_change_to_the_top_eV": -0.1, "rev-vdW-DF2_prefactor_over_the_top_at_300_°C_per_s": "8.7e+11", "log10_rate_constant_per_s": {"rev-vdW-DF2": [5.6, 6.7, 7.5], "r²SCAN+rVV10": [5.7, 6.9, 7.6], "optB88-vdW": [4.8, 6.0, 7.0], "RPBE": [3.9, 5.4, 6.4], "range": [1.8, 1.5, 1.2], "range_without_RPBE": [0.9, 0.9, 0.6]}}, "backward": {"rev-vdW-DF2_zero_point_change_to_the_top_eV": 0.01, "rev-vdW-DF2_prefactor_over_the_top_at_300_°C_per_s": "2.7e+13", "log10_rate_constant_per_s": {"rev-vdW-DF2": [7.1, 8.3, 9.1], "r²SCAN+rVV10": [6.3, 7.6, 8.5], "optB88-vdW": [6.9, 8.1, 8.9], "RPBE": [8.9, 9.8, 10.4], "range": [2.6, 2.2, 1.9], "range_without_RPBE": [0.8, 0.7, 0.6]}}, "from_the_gas": {"about": "Of an ideal gas that is trapped at every collision, and then either leaves or takes this step, on 15 sites a nm².", "collisions_per_site_and_s_at_10_Pa": [9600.0, 8800.0, 8100.0], "log10_chance_per_collision": {"rev-vdW-DF2": [-4.1, -4.0, -3.9], "r²SCAN+rVV10": [-3.1, -3.2, -3.2], "optB88-vdW": [-4.1, -4.0, -3.9], "RPBE": [-14.6, -12.7, -11.3], "range": [11.5, 9.5, 8.1], "range_without_RPBE": [1.0, 0.8, 0.7]}}}, "in_rev-vdW-DF2": {"apart": {"cyclo[CH2CH2CH2CH2CH2]*": "no bond to the slab", "cyclo[CH2CH2CH2CH2CH]*": "C to 1 Si; H to 1 Co", "H*": "H to 1 Co and 1 Si"}, "along_the_path": {"before": {"eV_against_the_top_on_the_structures_mesh": -0.67, "parting_C10–H12_Å": 1.14, "bonded": "H to 1 Co"}, "top": {"eV_against_the_top_on_the_structures_mesh": 0.0, "parting_C10–H12_Å": 1.71, "bonded": "C to 1 Co; H to 1 Co"}, "after": {"eV_against_the_top_on_the_structures_mesh": -0.08, "parting_C10–H12_Å": 2.16, "bonded": "C to 1 Co; H to 1 Co and 1 Si"}}, "at_the_top": {"bonds_to_the_slab_Å": {"C10–Co(s)": [2.14], "H12–Co(s)": [1.51]}, "own_bonds_Å": {"C1–C4": 1.56, "C4–C7": 1.54, "C7–C10": 1.53, "C1–C13": 1.55, "C10–C13": 1.53}, "bader_charge_e": -0.26, "bader_charges_e": {"C1": 0.02, "C4": 0.03, "C7": 0.04, "C10": -0.14, "C13": 0.03}, "work_function_eV": {"clean": 4.79, "with_it": 4.44}, "d_band_centre_of_the_bonded_atoms_when_clean_eV": -1.05, "largest_move_of_a_slab_atom_Å": 0.18, "wavenumbers_cm-1": "555i 45 62 76 125 158 216 244 419 547 612 670 762 799 871 875 883 912 985 1000 1035 1041 1134 1145 1166 1183 1234 1258 1262 1292 1296 1416 1427 1438 1456 1918 2897 2906 2922 2932 2964 2967 2984 2994 3002", "structure_Å": "C1 0.00 0.00 3.55; H2 0.50 -0.79 2.96; H3 0.41 -0.07 4.57; C4 -1.54 -0.18 3.53; H5 -1.83 -0.97 2.81; H6 -1.94 -0.49 4.51; C7 -2.11 1.17 3.07; H8 -2.25 1.84 3.95; H9 -3.09 1.08 2.58; C10 -1.01 1.77 2.19; H11 -1.12 2.85 2.03; H12 -0.87 0.36 1.25; C13 0.27 1.40 2.94; H14 1.17 1.42 2.31; H15 0.42 2.14 3.74; Co(s) -1.06 1.33 0.10"}}, "notes": ["In RPBE the reactant lies above the free molecule at this structure, so that method's rates here mean little.", "No barrier was sought between the gas and its adsorbed state."], "run_times": ["a search for a fragment's poses with the learned potential PET-MAD (111 atoms): 1,167 s on 16 vCPUs (AMD EPYC).", "a search for a step's saddles with the learned potential PET-MAD (111 atoms): 1,062 s on 16 vCPUs (AMD EPYC).", "rev-vdW-DF2 search for a saddle and its ends in our DFT code, with the learned potential PET-MAD choosing the steps (111 atoms): 1,211 s on 16 vCPUs (AMD EPYC).", "rev-vdW-DF2 relaxation of a slab in our DFT code (96 atoms): 26 s on 16 vCPUs (AMD EPYC).", "rev-vdW-DF2 single point on a slab in our DFT code, with a search for lower electronic states, 3 runs (96 to 111 atoms): 41 to 657 s each on 16 vCPUs (AMD EPYC).", "r²SCAN+rVV10 single point on a slab in our DFT code, with a search for lower electronic states, 2 runs (96 to 111 atoms): 202 to 247 s each on 16 vCPUs (AMD EPYC).", "optB88-vdW single point on a slab in our DFT code, with a search for lower electronic states, 2 runs (96 to 111 atoms): 72 to 76 s each on 16 vCPUs (AMD EPYC).", "RPBE single point on a slab in our DFT code, with a search for lower electronic states, 2 runs (96 to 111 atoms): 64 to 82 s each on 16 vCPUs (AMD EPYC).", "searches for saddles and their ends with a learned potential, and not DFT (111 atoms): 23 s on one shared H100.", "rev-vdW-DF2 force constants of an adsorbate by finite differences in our DFT code, 3 runs (111 atoms): 739 to 894 s each on 16 vCPUs (AMD EPYC)."]}